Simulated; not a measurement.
{"formula": "Ag2In2GeS6", "space_group": "Cc", "property": "surface energy and band edges", "of": {"face": "(1 1 1)", "terminations": ["Ag, with Ag at 0.23 Å and S at 0.72 Å beneath it as cut", "Ag, with 4 S at 0.27 Å beneath it as cut"]}, "method": {"name": "r²SCAN on a slab", "program": "dft"}, "notes": ["The cut parts a slightly buckled plane of atoms, and a face that ends in the whole plane can have very different values.", "The cut breaks 6.8 Ag–S (2.56 to 2.74 Å) and 2.9 In–S (2.50 to 2.52 Å) bonds per nm², for the two new faces together.", "The slab's two sides differ, so its energy and stress are their means, and any pair of numbers is in the order of the terminations.", "The slab is bare and stoichiometric. A learned potential (PET-OMat) chose its cut.", "The remaining notes are on the crystal's structure and ground state.", "r²SCAN puts Cu's and Ag's filled d levels too high, so such a compound's gap is typically 0.6 to 1.1 eV too narrow, and can close."], "caution": "Some of these results are doubtful; see the notes after them.", "values": {"mean_surface_energy_J_per_m2": null, "ionisation_energy_eV": null, "electron_affinity_eV": null}, "structure": {"cell": {"a": 12.338, "b": 7.255, "c": 12.313, "beta": 109.51}, "sites": [["Ag", "4a", 0, 0.0888, 0], ["Ag", "4a", 0.1991, 0.2845, 0.6499], ["In", "4a", 0.0192, 0.4062, 0.3017], ["In", "4a", 0.3398, 0.0652, 0.9984], ["Ge", "4a", 0.2724, 0.235, 0.2431], ["S", "4a", 0.0085, 0.2613, 0.4812], ["S", "4a", 0.1985, 0.0065, 0.8007], ["S", "4a", 0.2005, 0.2579, 0.0542], ["S", "4a", 0.2207, 0.4841, 0.3175], ["S", "4a", 0.3929, 0.2243, 0.6142], ["S", "4a", 0.4608, 0.2405, 0.2961]], "relaxed_in": "r²SCAN", "starting_structure": "a calculated one from the Materials Project", "slab": {"atoms": 88, "thickness_A": 20.3, "surface_cell": {"a": 7.16, "b": 14.29, "gamma": 90.5}}}, "ground_state": {"method": "r²SCAN", "program": "dft", "energy_above_hull_meV_per_atom": 0, "magnetic_order": "none"}, "notes_on_the_results": {"notes": ["As cut, the slab has an electric field inside, from a polar cut or from charge that passes between its sides, and it wasn't relaxed. Another termination of this face needn't have one. Such a field tilts a slab's levels, and makes its energy depend on its thickness. So its figures are unreliable, and none is given as a value.", "The remaining notes are on the crystal's structure and ground state.", "Learned potentials relaxed some other structures of this formula and put them higher, and DFT didn't calculate them, so one may still be lower."], "on_the_method": {"known_error": "None applies, since it gives no value."}}, "run_times": {"this_property": ["The learned potential PET-OMat, first guess at the structure, which DFT may not use (22 atoms): 11 s on 4 vCPUs (AMD EPYC).", "The learned potential PET-OMat, screening and relaxations of candidate slabs, 6 runs (at most 128 atoms): from 59 s (1 face) to 8.8 min (14 faces) on 16 vCPUs, summing to 19 min.", "r²SCAN single point, 33 runs: from 11 s (22 atoms, 56 k-points) to 8.4 min (110 atoms, 32 k-points, cell with vacuum) on 16 vCPUs (AMD EPYC), summing to 83 min.", "r²SCAN single point, 6 runs (22 atoms): from 25 s (3×3×3 k-mesh) to 43 s (30 k-points) on 4 vCPUs (AMD EPYC), summing to 3.5 min.", "r²SCAN relaxation in a fixed cell, 5 runs (cell with vacuum): from 49 s (44 atoms, 6 k-points, 8 steps) to 2.9 min (66 atoms, 15 k-points, 6 steps) on 16 vCPUs (AMD EPYC), summing to 11 min.", "r²SCAN single point with band energies (88 atoms, 8 k-points, bands at 17 k-points, cell with vacuum): 3.1 min on 16 vCPUs (AMD EPYC).", "r²SCAN single point with band energies, 2 runs (22 atoms, bands at 1 k-point): 24 s (15 k-points) and 29 s (36 k-points) on 4 vCPUs (AMD EPYC).", "HSE06 single point (22 atoms, 36 k-points): 38 s on 32 vCPUs (AMD EPYC).", "Together these used 31 vCPU-hours.", "These runs were for 10 cuts of its faces together."]}}